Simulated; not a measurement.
{"formula": "BaSr3O4", "space_group": "Cmmm", "property": "Seebeck coefficient against doping and temperature", "of": {"carriers": "electrons"}, "method": {"name": "Boltzmann equation at a constant relaxation time, on HSE06's bands with spin–orbit coupling, as our own script fitted them to its levels and r²SCAN's", "program": "The DFT code and BoltzTraP2 26.3.1"}, "notes": ["BoltzTraP2 interpolated the bands from 300 k-points that symmetry leaves distinct, and misses further points near the edges by about 1 meV.", "Each mass is that of one parabolic band with as many electrons and the same conductivity or Seebeck coefficient.", "The values without an axis are for grains of all orientations side by side.", "While one sign of carrier conducts, the coefficient depends on how the relaxation time changes with energy, and not on its length. The second set of values has scattering in proportion to the density of states, which in doped crystals missed measurements by more, nearly always falling short, and sometimes had the wrong sign.", "Doping only moves the Fermi level in the static crystal's bands, which is crude at 10²¹ per cm³. Phonon drag and polarons are left out, and whether the crystal can be so doped or so heated isn't calculated.", "The remaining notes are on the crystal's structure and ground state.", "The gap in r²SCAN is typically 20 to 30% too narrow, by our tests."], "caution": "Some of these results are doubtful; see the notes after them.", "values": {"net_doping_per_cm3": [1e+18, 1e+19, 1e+20, 1e+21], "seebeck_coefficient_microvolt_per_K": {"300 K": [-474, -283, -129, -36], "600 K": [-591, -394, -210, -71], "900 K": [-652, -454, -263, -102]}, "seebeck_coefficient_with_scattering_by_density_of_states_microvolt_per_K": {"300 K": [-381, -197, -75, -22], "600 K": [-506, -312, -147, -46], "900 K": [-579, -382, -200, -69]}, "seebeck_coefficient_by_axis_microvolt_per_K": {"a": {"300 K": [-481, -290, -131, -36], "600 K": [-594, -397, -212, -71], "900 K": [-654, -456, -264, -102]}, "b": {"300 K": [-461, -272, -125, -36], "600 K": [-584, -388, -207, -70], "900 K": [-648, -451, -260, -101]}, "c": {"300 K": [-481, -290, -130, -36], "600 K": [-594, -397, -212, -71], "900 K": [-654, -456, -264, -102]}}, "conductivity_over_relaxation_time_1e18_per_ohm_m_s": {"300 K": [0.052, 0.51, 5.1, 50], "600 K": [0.051, 0.51, 5.1, 50], "900 K": [0.051, 0.51, 5.1, 50]}, "conductivity_over_relaxation_time_by_axis_1e18_per_ohm_m_s": {"a": {"300 K": [0.046, 0.47, 4.8, 49], "600 K": [0.048, 0.48, 4.8, 48], "900 K": [0.048, 0.48, 4.8, 48]}, "b": {"300 K": [0.059, 0.58, 5.3, 51], "600 K": [0.054, 0.54, 5.3, 51], "900 K": [0.053, 0.53, 5.2, 51]}, "c": {"300 K": [0.049, 0.49, 5.1, 51], "600 K": [0.051, 0.51, 5.1, 51], "900 K": [0.051, 0.51, 5.1, 51]}}, "fermi_level_above_the_conduction_band_bottom_eV": {"300 K": [-0.07, 0.0, 0.09, 0.34], "600 K": [-0.2, -0.08, 0.06, 0.33], "900 K": [-0.37, -0.19, 0.01, 0.32]}, "conductivity_mass_in_electron_masses": {"300 K": [0.55, 0.55, 0.56, 0.56], "600 K": [0.55, 0.55, 0.56, 0.56], "900 K": [0.56, 0.56, 0.56, 0.56]}, "seebeck_mass_in_electron_masses": {"300 K": [0.86, 0.89, 1.1, 1.2], "600 K": [1.1, 1.1, 1.1, 1.2], "900 K": [1.1, 1.1, 1.2, 1.2]}, "highest_power_factor_over_relaxation_time_1e10_W_per_m_K2_s": {"300 K": 9.0, "600 K": 28, "900 K": 53}, "doping_at_that_power_factor_per_cm3": {"300 K": 2e+20, "600 K": 4e+20, "900 K": 7e+20}, "seebeck_coefficient_at_that_power_factor_microvolt_per_K": {"300 K": -89, "600 K": -118, "900 K": -124}, "with_a_coefficient_of_at_least_100_microvolt_per_K": {"highest_power_factor_over_relaxation_time_1e10_W_per_m_K2_s": {"300 K": 9.0}, "doping_at_that_power_factor_per_cm3": {"300 K": 2e+20}, "seebeck_coefficient_at_that_power_factor_microvolt_per_K": {"300 K": -102}}, "gap_of_these_bands_eV": 4.11}, "structure": {"cell": {"a": 7.45, "b": 10.521, "c": 3.715}, "sites": [["Ba", "2a", 0, 0, 0], ["Sr", "2b", 0.5, 0, 0], ["Sr", "4f", 0.25, 0.25, 0.5], ["O", "4h", 0.261, 0, 0.5], ["O", "4i", 0, 0.255, 0]], "relaxed_in": "r²SCAN", "starting_structure": "a calculated one from the Alexandria database"}, "ground_state": {"method": "r²SCAN", "program": "dft", "energy_above_hull_meV_per_atom": 26, "magnetic_order": "none"}, "notes_on_the_results": {"notes": ["The bands are r²SCAN's, corrected by a fit to HSE06's own levels at 55 k-points. Near the edges the fit misses a point that is left out of it by about 3 meV, on average.", "The bands have a gap of 4.11 eV, against a gap of 3.12 eV in r²SCAN with spin–orbit coupling.", "Within 0.3 eV of their bottom, the conduction bands have minima at the zone-boundary point k = (0, 1, 0.5) (one valley), at Γ (one valley, 0.03 eV higher) and at the zone-boundary point k = (0, 1, 0.5) (one valley, 0.10 eV higher). Here k is in the reciprocal axes of the conventional cell. Valleys with a barrier of under 15 meV between them count as one.", "The highest power factor is sought among the dopings of 10¹⁷ to 10²¹ per cm³ that give the coefficient the carriers' own sign, and leave the Fermi level within 0.5 eV of the gap. At 300 K its coefficient is under 100 μV/K in size, so the carriers' own conduction of heat would leave a poor thermoelectric.", "The remaining notes are on the crystal's structure and ground state.", "Learned potentials relaxed some other structures of this formula and put them higher, and DFT didn't calculate them, so one may still be lower."], "on_the_method": {"known_error": "In our only tests with gaps over 1 eV in r²SCAN, on three oxides and TiCoSb, whose gaps reach 2.2 eV, it fell short of all 14 measured coefficients, typically by a third."}}, "run_times": {"this_property": ["r²SCAN+SOC single point with band energies, 4 runs (8 atoms, 54 k-points): from 11 s (bands at 26 k-points) to 23 s (bands at 172 k-points) on 16 vCPUs (AMD EPYC), summing to 59 s.", "r²SCAN+SOC single point with band energies (8 atoms, 54 k-points, bands at 12 k-points): 12 s on 4 vCPUs (AMD EPYC).", "Gaussian-process model of a hybrid's correction to the bands, 3 runs: 2 to 4 s each on 4 vCPUs (Intel Xeon), summing to 8 s.", "HSE06+SOC single point with band energies, 2 runs (8 atoms, 45 k-points, light settings): 68 s (bands at 24 k-points) and 75 s (bands at 19 k-points) on 16 vCPUs (AMD EPYC).", "BoltzTraP2, band interpolation and Boltzmann transport (8 atoms, 11 bands, 300 irreducible k-points): 6 s on 4 vCPUs (Intel Xeon).", "BoltzTraP2, band interpolation and search for valleys (8 atoms, 11 bands, 300 irreducible k-points): 5 s on 4 vCPUs (Intel Xeon).", "Together these used 56 vCPU-minutes."]}}